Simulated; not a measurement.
{"formula": "EuSe2", "space_group": "I4/mcm", "property": "cell", "units": {"volume": "Å³ per atom", "a": "Å", "c": "Å"}, "notes": ["A calculated cell leaves out zero-point and thermal expansion, unless its method names them.", "The starting structure is a calculated one from the Alexandria database, with 6 atoms in the primitive cell.", "Each ground state has the lowest of a few collinear magnetic orders, which needn't be the real crystal's.", "A method without structure_from relaxed the crystal itself. Its time sums all of its runs on this crystal, with any search of magnetic orders. A method with structure_from starts from that ground state, whose runs its time leaves out, and so does one with relaxed_again_from, which then relaxes the crystal by its own method. Runs on elements and free atoms, which many crystals share, are mostly left out too. Machines differ, so like runs' times can differ severalfold. K-points are counted before symmetry."], "notes_on_several_methods": [{"methods": ["LDA", "AM05", "BLYP", "PBE", "PBEsol", "revPBE", "RPBE", "BEEF-vdW", "optB86b-vdW", "optB88-vdW", "PBE+D3", "rev-vdW-DF2", "revPBE+D3", "rVV10", "vdW-DF-cx", "vdW-DF2", "vdW-DF3-opt2", "LAK", "r²SCAN", "r²SCAN+D3", "r²SCAN+D4", "r²SCAN+rVV10"], "note": "The ground state's runs didn't search the filling of the open d or f shell, so a state of lower energy, perhaps with a gap, may have been missed."}, {"methods": ["r²SCAN", "r²SCAN+D3", "r²SCAN+D4", "r²SCAN+rVV10"], "note": "r²SCAN can make the volume of a compound of divalent Eu 5% too small. It also binds trivalent Eu too weakly, by about 0.6 eV for each Eu atom beyond its usual error, in our test against measurement."}], "calculated": {"the local density approximation": [{"method": "LDA", "program": "our DFT code", "values": {"volume": 23.5, "a": 6.177, "c": 7.392}, "magnetic_order": "antiferromagnetic", "vCPU_hours": 0.64, "longest_run": "Our DFT code, LDA relaxation (12 atoms, 360 k-points, spin-polarised, 4 steps): 37 s on 16 vCPUs (Intel Xeon)"}], "GGAs": [{"method": "AM05", "program": "VASP 6.6.1", "values": {"volume": 24.56, "a": 6.255, "c": 7.534}, "magnetic_order": "antiferromagnetic, undecided"}, {"method": "BLYP", "program": "our DFT code", "values": {"volume": 28.21, "a": 6.531, "c": 7.938}, "magnetic_order": "ferromagnetic, undecided", "vCPU_hours": 0.49, "longest_run": "Our DFT code, BLYP single point (12 atoms, 256 k-points, spin-polarised): 36 s on 16 vCPUs (Intel Xeon)"}, {"method": "PBE", "program": "VASP 6.6.1", "values": {"volume": 26.04, "a": 6.372, "c": 7.697}, "magnetic_order": "ferromagnetic, undecided"}, {"method": "PBE", "program": "our DFT code", "values": {"volume": 26.11, "a": 6.372, "c": 7.717}, "magnetic_order": "ferromagnetic, undecided", "vCPU_hours": 0.46, "longest_run": "Our DFT code, PBE single point (12 atoms, 288 k-points, spin-polarised): 38 s on 16 vCPUs (Intel Xeon)"}, {"method": "PBEsol", "program": "our DFT code", "notes": ["PBEsol puts Eu's filled 4f levels too high, which narrows the gap of a compound of divalent Eu or closes it, and its volume can be 10% too small."], "values": {"volume": 24.43, "a": 6.244, "c": 7.519}, "magnetic_order": "antiferromagnetic, undecided", "vCPU_hours": 0.43, "longest_run": "Our DFT code, PBEsol single point with band energies (12 atoms, 288 k-points, bands at 172 k-points, spin-polarised): 46 s on 16 vCPUs (Intel Xeon)"}, {"method": "PBEsol", "program": "VASP 6.6.1", "values": {"volume": 24.35, "a": 6.242, "c": 7.497}, "magnetic_order": "antiferromagnetic, undecided"}, {"method": "revPBE", "program": "our DFT code", "values": {"volume": 27.09, "a": 6.44, "c": 7.838}, "magnetic_order": "ferromagnetic, undecided", "vCPU_hours": 0.45, "longest_run": "Our DFT code, revPBE single point (12 atoms, 256 k-points, spin-polarised): 35 s on 16 vCPUs (Intel Xeon)"}, {"method": "RPBE", "program": "our DFT code", "values": {"volume": 27.49, "a": 6.466, "c": 7.888}, "magnetic_order": "ferromagnetic, undecided", "vCPU_hours": 0.41, "longest_run": "Our DFT code, RPBE single point (12 atoms, 256 k-points, spin-polarised): 33 s on 16 vCPUs (Intel Xeon)"}], "GGAs with dispersion forces": [{"method": "BEEF-vdW", "program": "VASP 6.6.1", "values": {"volume": 27.35, "a": 6.467, "c": 7.848}, "magnetic_order": "ferromagnetic, undecided"}, {"method": "optB86b-vdW", "program": "VASP 6.6.1", "values": {"volume": 25.26, "a": 6.328, "c": 7.57}, "magnetic_order": "antiferromagnetic, undecided"}, {"method": "optB88-vdW", "program": "VASP 6.6.1", "values": {"volume": 25.85, "a": 6.375, "c": 7.634}, "magnetic_order": "ferromagnetic, undecided"}, {"method": "PBE+D3", "program": "our DFT code", "values": {"volume": 24.82, "a": 6.288, "c": 7.531}, "magnetic_order": "antiferromagnetic, undecided", "vCPU_hours": 1.9, "longest_run": "Our DFT code, PBE+D3 relaxation (24 atoms, 192 k-points, spin-polarised, 7 steps): 2.6 min on 16 vCPUs (Intel Xeon)"}, {"method": "rev-vdW-DF2", "program": "VASP 6.6.1", "values": {"volume": 25.34, "a": 6.333, "c": 7.581}, "magnetic_order": "antiferromagnetic, undecided"}, {"method": "revPBE+D3", "program": "our DFT code", "values": {"volume": 24.51, "a": 6.278, "c": 7.463}, "magnetic_order": "antiferromagnetic, undecided", "vCPU_hours": 1.5, "longest_run": "Our DFT code, revPBE+D3 relaxation (24 atoms, 192 k-points, spin-polarised, 8 steps): 1.7 min on 16 vCPUs (Intel Xeon)"}, {"method": "rVV10", "program": "VASP 6.6.1", "values": {"volume": 26.39, "a": 6.427, "c": 7.666}, "magnetic_order": "antiferromagnetic"}, {"method": "vdW-DF-cx", "program": "VASP 6.6.1", "values": {"volume": 24.72, "a": 6.283, "c": 7.514}, "magnetic_order": "antiferromagnetic, undecided"}, {"method": "vdW-DF2", "program": "VASP 6.6.1", "values": {"volume": 28.71, "a": 6.595, "c": 7.921}, "magnetic_order": "ferromagnetic, undecided"}, {"method": "vdW-DF3-opt2", "program": "VASP 6.6.1", "values": {"volume": 25.13, "a": 6.318, "c": 7.556}, "magnetic_order": "antiferromagnetic, undecided"}], "meta-GGAs": [{"method": "LAK", "program": "VASP 6.6.1", "values": {"volume": 27.55, "a": 6.496, "c": 7.836}, "magnetic_order": "ferromagnetic, undecided"}, {"method": "r²SCAN", "program": "our DFT code", "values": {"volume": 26.12, "a": 6.379, "c": 7.703}, "magnetic_order": "ferromagnetic, undecided", "vCPU_hours": 1.1, "longest_run": "Our DFT code, r²SCAN single point with band energies (6 atoms, 576 k-points, bands at 425 k-points, spin-polarised): 1.8 min on 16 vCPUs (Intel Xeon)"}, {"method": "r²SCAN", "program": "VASP 6.6.1", "values": {"volume": 25.93, "a": 6.369, "c": 7.67}, "magnetic_order": "ferromagnetic, undecided"}, {"method": "r²SCAN", "program": "ABINIT 10.8.3", "values": {"volume": 25.86, "a": 6.372, "c": 7.645}, "magnetic_order": "ferromagnetic, undecided"}, {"method": "r²SCAN+D3", "program": "our DFT code", "values": {"volume": 25.52, "a": 6.338, "c": 7.623}, "magnetic_order": "ferromagnetic, undecided", "vCPU_hours": 0.84, "longest_run": "Our DFT code, r²SCAN+D3 single point (12 atoms, 288 k-points, spin-polarised): 50 s on 16 vCPUs (Intel Xeon)"}, {"method": "r²SCAN+D4", "program": "our DFT code", "values": {"volume": 25.75, "a": 6.353, "c": 7.654}, "magnetic_order": "ferromagnetic, undecided", "vCPU_hours": 0.86, "longest_run": "Our DFT code, r²SCAN+D4 single point (12 atoms, 288 k-points, spin-polarised): 45 s on 16 vCPUs (Intel Xeon)"}, {"method": "r²SCAN+rVV10", "program": "our DFT code", "values": {"volume": 25.54, "a": 6.342, "c": 7.621}, "magnetic_order": "ferromagnetic, undecided", "vCPU_hours": 0.95, "longest_run": "Our DFT code, r²SCAN+rVV10 single point (12 atoms, 288 k-points, spin-polarised): 46 s on 16 vCPUs (AMD EPYC)"}], "hybrid functionals": [{"method": "B3LYP", "program": "our DFT code", "values": {"volume": 28.58, "a": 6.528, "c": 8.047}, "magnetic_order": "ferromagnetic, undecided", "vCPU_hours": 11, "longest_run": "Our DFT code, B3LYP single point (12 atoms, 64 k-points, spin-polarised): 4.5 min on 32 vCPUs (AMD EPYC)"}, {"method": "HSE06", "program": "our DFT code", "values": {"volume": 27.0, "a": 6.403, "c": 7.902}, "magnetic_order": "ferromagnetic, undecided", "vCPU_hours": 10.0, "longest_run": "Our DFT code, HSE06 single point (12 atoms, 64 k-points, spin-polarised): 3.5 min on 32 vCPUs (AMD EPYC)"}, {"method": "HSE06+D3", "program": "our DFT code", "values": {"volume": 25.25, "a": 6.288, "c": 7.663}, "magnetic_order": "ferromagnetic, undecided", "vCPU_hours": 12, "longest_run": "Our DFT code, HSE06+D3 single point (12 atoms, 64 k-points, spin-polarised): 5.7 min on 32 vCPUs (Intel Xeon)"}, {"method": "HSEsol", "program": "our DFT code", "values": {"volume": 25.79, "a": 6.317, "c": 7.756}, "magnetic_order": "ferromagnetic, undecided", "vCPU_hours": 21, "longest_run": "Our DFT code, HSEsol relaxation (12 atoms, 64 k-points, spin-polarised, 5 steps): 12 min on 32 vCPUs (Intel Xeon)"}, {"method": "PBE0", "program": "our DFT code", "values": {"volume": 27.0, "a": 6.406, "c": 7.894}, "magnetic_order": "antiferromagnetic, undecided", "vCPU_hours": 9.3, "longest_run": "Our DFT code, PBE0 single point (12 atoms, 64 k-points, spin-polarised): 3.1 min on 32 vCPUs (AMD EPYC)"}, {"method": "r²SCAN0", "program": "our DFT code", "values": {"volume": 26.97, "a": 6.413, "c": 7.868}, "magnetic_order": "antiferromagnetic", "vCPU_hours": 12, "longest_run": "Our DFT code, r²SCAN0 single point (12 atoms, 64 k-points, spin-polarised): 4.6 min on 32 vCPUs (Intel Xeon)"}, {"method": "r²SCANh", "program": "our DFT code", "values": {"volume": 26.57, "a": 6.395, "c": 7.795}, "magnetic_order": "antiferromagnetic, undecided", "vCPU_hours": 10.0, "longest_run": "Our DFT code, r²SCANh single point (12 atoms, 64 k-points, spin-polarised): 4.3 min on 32 vCPUs (AMD EPYC)"}]}, "without_a_value": [{"methods": ["SCAN in VASP"], "why": "Our set-up doesn't run it."}, {"methods": ["revTPSS in VASP"], "why": "Our set-up doesn't run it."}, {"methods": ["MS2 in VASP"], "why": "Our set-up doesn't run it."}, {"methods": ["r²SCAN-L in VASP"], "why": "Our set-up doesn't run it."}, {"methods": ["OFR2 in VASP"], "why": "Our set-up doesn't run it."}]}